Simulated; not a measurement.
{"formula": "Ta3Nb4Mo4", "space_group": "C2/m", "property": "Bader charges", "method": {"name": "r²SCAN, with Bader's analysis of the density", "program": "our DFT code", "known_error": "In our tests on over 100 crystals, our DFT code's and VASP's mean charges of an element differed by 0.01 e in the median, and by about 0.3 e at most, in perchlorates, where our DFT code's match a calculation with all the electrons."}, "notes": ["Sites are numbered by element in the order of the structure's list, and are given only where an element's atoms differ by 0.05 e or more.", "A Bader charge is not an oxidation state: in a salt it's usually smaller, and in an alloy it also counts how the atoms share the space.", "Our own script averages the atoms' charges, and gives any maximum of the density on a bond between two like atoms of a non-metal or metalloid to those atoms.", "Electrons between the atoms, as in an electride, count as an atom's unless the density has a maximum there.", "The values leave out spin–orbit coupling."], "structure": {"cell": {"a": 28.771, "b": 4.544, "c": 2.871, "beta": 93.34}, "sites": [["Ta", "2a", 0, 0, 0], ["Ta", "4i", 0.3622, 0, 0.925], ["Nb", "4i", 0.1836, 0, 0.4661], ["Nb", "4i", 0.4533, 0, 0.616], ["Mo", "4i", 0.0921, 0, 0.7215], ["Mo", "4i", 0.2723, 0, 0.182]], "relaxed_in": "r²SCAN", "starting_structure": "a calculated one from the Alexandria database"}, "values": {"mean_charges_e": {"Ta": 0.15, "Nb": 0.34, "Mo": -0.46}, "charges_of_unlike_sites_e": {"Ta1": 0.06, "Ta2": 0.2, "Nb1": 0.42, "Nb2": 0.26, "Mo1": -0.54, "Mo2": -0.38}, "mean_basin_volumes_Å3": {"Ta": 17.2, "Nb": 15.9, "Mo": 18.0}}, "ground_state": {"method": "r²SCAN", "program": "our DFT code", "energy_above_hull_meV_per_atom": 60, "magnetic_order": "none"}, "run_times": {"this_property": ["Our DFT code, r²SCAN single point with Bader charges (11 atoms, 504 k-points): 37 s on 16 vCPUs (Intel Xeon)."]}}